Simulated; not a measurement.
{"material": "amorphous SiO₂/largely crystalline HfO₂ with an oxide layer of 50% B and 50% P", "family": "dipole layers between amorphous silica and largely crystalline hafnia", "design": {"dopant": "P", "codopant": "B", "share": 50}, "added_cations_1e14_per_cm2": {"B": 3.63, "P": 3.63}, "method": "Learned potentials made this structure. NEP89 quenched the two films, and PET-MAD relaxed them, and then, with every mass set to 25 u, melted the middle of the stack at 5000 K, held it at 3200 K for 4.5 ps, cooled it to 1400 K in 9 ps and then to 100 K, and relaxed it. r²SCAN at 500 eV (PAW, Γ point, dipole correction) then relaxed it for up to 12 steps, towards 0.12 eV/Å. Atoms tagged 0 stayed where the potentials put them, and those tagged 2 moved as one body. The undoped stacks' and crystalline oxides' values were calculated beforehand in the DFT code, with the same PAW files. A threshold shift is the vacuum step of a blank, which is the same stack with a layer of HfO₂, less this stack's. In trials with P alone, no chain of bonds joined the silica to the hafnia in 3 of 16 cells. The shift of such a cell is that of two separate faces with the oxide between them, and not of a bonded gate stack.", "check_against_measurements": "This method missed its check: for six elements, differences between mean shifts were 0.32 V off, where 0.25 was allowed and predicting no change gives 0.44. That supports a large change's direction, and not its size. The other quantities are unchecked. No measured shift was compared for B. No measured shift was compared for P.", "limits": "There is no silicon channel, gate metal or fixed charge, and the layer was put at the interface by hand. The potentials have no explicit long-range electrostatics. PET-MAD's energies favour large dipoles more than r²SCAN's do, so it probably exaggerates differences between layers. The slab's free faces can set its gap. The melt's height is fixed by an assumed volume for each oxide, which the added thickness mostly repeats.", "note": "This is one small glass. Its step scatters from glass to glass by 0.6 to 1.2 V, depending on the layer, so only the mean of many is a prediction. A state's shares are as the DFT code divides it among the atoms, and another division would give other shares.", "zero_of_the_shifts": "The blank only adds HfO₂ to HfO₂, which should shift nothing, yet its vacuum step lies 0.26 ± 0.05 V from that of the stack with no layer, for an unknown cause. So the zero of these shifts is unsure by about that much, and those from the blank were mostly more negative than the measured ones.", "threshold_shift_of_all_cells_V": {"mean": -0.343, "standard_error": 0.113, "cells": 126, "mean_from_the_stack_with_no_layer": -0.078}, "r2SCAN": {"vacuum_step_hafnia_less_silica_eV": -0.595, "slab_gap_eV": 4.275, "highest_filled_state_shares": {"O": 0.95, "Si": 0.0, "Hf": 0.05, "P": 0.0, "B": 0.0}, "lowest_empty_state_shares": {"O": 0.36, "Si": 0.0, "Hf": 0.62, "P": 0.01, "B": 0.01}, "threshold_shift_V": -1.045, "largest_force_left_eV_per_angstrom": 0.076, "dopants": {"B": {"effective_coordination_number": 2.97, "oxygen_bond_angstrom": 1.363, "share_of_its_oxygens_on_Si": 0.2, "share_of_its_oxygens_on_Hf": 0.5}, "P": {"effective_coordination_number": 3.89, "oxygen_bond_angstrom": 1.535, "share_of_its_oxygens_on_Si": 0.14, "share_of_its_oxygens_on_Hf": 0.64}}, "Si_O_Si_bridges": 45, "oxygens_on_one_Si": 6, "O_O_bonds": 0}, "HSE06_on_that_structure": {"vacuum_step_hafnia_less_silica_eV": -0.655, "slab_gap_eV": 5.371}, "structure_from_the_learned_potentials": {"cell_angstrom": [10.5, 10.5, 29.0], "elements": "O O Si O Si O Si O O O O Si O Si O O Si O O O O O O Si O O O O Si O O O Si Si Si O O Si O O Si O Si O O Si Si O O Si O Si Si O Si Si O O O O O O O O O O O Si O O Si Si O O Hf Hf O O O Hf Hf O O O O Hf Hf O Hf O Hf Hf O O O O O O O Hf Hf O O O O O O O O O Hf Hf O O O Hf Hf O O Hf O Hf O O O O Hf O Hf Hf O Hf Hf O O O O O Hf O Hf O O O P O O P O B O O P O O O P O O B O B O O O O B O", "tags": "000011001110110101010000001100001000010110110011101011110100011001001010111221221112122122212111212211112111122112121222212221112221122212121221111111111111111111111111", "positions_angstrom": [[2.664, 7.051, 7.226], [5.564, 3.476, 7.698], [6.219, 0.589, 6.728], [2.446, 10.055, 8.638], [4.394, 4.108, 11.515], [5.68, 8.191, 11.624], [6.163, 3.412, 6.197], [1.375, 8.033, 5.194], [8.288, 10.309, 14.554], [6.792, 6.619, 9.863], [0.2, 10.179, 9.921], [8.824, 4.387, 7.015], [5.051, 5.598, 11.658], [5.926, 1.624, 11.923], [7.292, 1.156, 7.84], [0.925, 5.515, 10.496], [5.41, 6.345, 5.704], [4.19, 7.052, 9.61], [6.736, 7.254, 5.394], [8.0, 10.062, 10.049], [0.376, 8.959, 7.445], [8.032, 5.595, 7.695], [9.531, 3.603, 8.256], [0.558, 3.048, 8.278], [3.46, 4.846, 8.276], [6.916, 9.828, 5.993], [5.142, 2.96, 12.41], [6.313, 1.598, 10.345], [0.179, 8.973, 5.847], [4.008, 6.889, 5.01], [3.392, 2.081, 8.298], [5.607, 4.732, 5.38], [1.281, 4.063, 11.096], [7.649, 8.38, 6.185], [3.836, 6.4, 8.153], [9.908, 4.815, 5.875], [5.872, 1.86, 5.731], [9.397, 0.258, 10.619], [5.21, 6.528, 7.302], [1.278, 7.907, 9.693], [8.663, 1.011, 13.435], [7.77, 8.082, 7.796], [5.419, 6.866, 10.685], [9.389, 6.869, 9.438], [9.162, 8.438, 5.548], [3.307, 0.58, 7.676], [7.95, 6.803, 8.749], [9.512, 0.299, 12.244], [9.422, 2.128, 14.27], [0.934, 4.253, 5.769], [2.797, 4.121, 11.708], [4.21, 3.451, 8.562], [7.536, 1.052, 9.441], [5.026, 0.284, 12.156], [1.059, 9.281, 8.876], [5.107, 9.265, 12.681], [0.987, 2.714, 5.148], [4.701, 3.558, 10.057], [1.383, 4.032, 7.299], [1.86, 5.415, 5.136], [4.829, 0.07, 7.424], [1.144, 3.055, 9.801], [8.95, 1.721, 9.992], [2.594, 0.757, 6.22], [7.766, 3.491, 6.216], [7.243, 1.509, 12.863], [0.278, 0.039, 5.34], [2.464, 6.873, 5.606], [1.58, 7.918, 12.873], [0.528, 1.597, 7.529], [0.185, 6.921, 10.365], [1.073, 1.298, 5.999], [0.684, 5.447, 14.884], [2.122, 9.209, 19.064], [4.097, 5.244, 19.807], [2.431, 8.666, 23.57], [0.961, 8.669, 22.176], [10.109, 7.473, 14.139], [8.932, 8.677, 21.969], [2.433, 1.664, 23.569], [8.76, 8.698, 19.788], [10.15, 0.012, 20.313], [10.017, 3.324, 20.173], [1.286, 10.417, 23.99], [7.142, 2.743, 19.229], [2.432, 5.162, 23.567], [10.349, 3.415, 22.454], [2.081, 1.542, 19.218], [7.686, 5.167, 23.554], [3.73, 6.914, 23.939], [5.095, 6.916, 22.464], [3.878, 1.606, 19.835], [3.729, 10.415, 23.944], [7.612, 10.33, 19.71], [10.14, 8.893, 18.259], [2.052, 2.421, 14.368], [8.932, 1.666, 21.972], [4.92, 1.22, 18.033], [0.964, 5.164, 22.171], [5.093, 10.416, 22.466], [2.08, 5.038, 16.708], [9.271, 6.348, 15.988], [4.654, 10.338, 20.332], [7.73, 7.399, 18.689], [3.678, 8.67, 21.984], [0.344, 3.724, 12.357], [3.04, 4.498, 18.319], [5.1, 6.941, 20.346], [4.444, 1.656, 15.598], [6.208, 8.667, 22.17], [5.096, 3.415, 22.463], [0.442, 3.403, 14.317], [0.772, 3.479, 16.579], [6.21, 1.664, 22.177], [2.632, 6.771, 19.837], [10.351, 6.916, 22.452], [3.859, 8.501, 19.863], [8.983, 6.919, 23.922], [6.539, 10.414, 23.988], [7.685, 8.667, 23.555], [8.936, 5.168, 21.969], [7.595, 6.685, 16.903], [1.285, 3.416, 23.99], [8.981, 10.419, 23.932], [3.682, 1.663, 21.983], [3.431, 9.477, 16.095], [0.765, 0.217, 18.459], [0.531, 5.578, 18.074], [7.687, 1.665, 23.559], [10.347, 10.419, 22.456], [3.73, 3.412, 23.939], [2.531, 0.714, 15.239], [10.095, 3.742, 18.264], [6.21, 5.167, 22.169], [6.54, 3.42, 23.985], [1.288, 6.913, 23.985], [2.311, 7.257, 16.897], [8.98, 3.418, 23.925], [0.978, 7.4, 18.855], [3.682, 5.162, 21.983], [8.658, 1.462, 19.946], [0.964, 1.667, 22.174], [6.541, 6.918, 23.983], [10.214, 7.211, 20.323], [5.467, 1.536, 16.678], [5.845, 4.818, 18.472], [4.469, 8.098, 17.906], [6.821, 3.731, 18.141], [6.351, 2.851, 16.836], [2.363, 8.953, 13.266], [6.012, 9.431, 14.095], [6.51, 0.415, 16.188], [3.628, 8.085, 16.624], [6.135, 5.771, 15.902], [4.655, 3.37, 20.368], [3.817, 5.042, 15.677], [7.015, 9.758, 15.205], [10.079, 7.403, 11.8], [4.426, 7.315, 15.542], [10.202, 6.427, 15.006], [8.15, 4.413, 17.661], [0.26, 7.622, 12.946], [3.702, 8.711, 13.143], [9.699, 1.678, 18.202], [7.286, 8.566, 16.054], [1.19, 0.509, 16.569], [4.812, 5.94, 15.693], [1.896, 10.116, 13.741]]}, "structure_after_r2SCAN": {"cell_angstrom": [10.5, 10.5, 29.0], "elements": "O O Si O Si O Si O O O O Si O Si O O Si O O O O O O Si O O O O Si O O O Si Si Si O O Si O O Si O Si O O Si Si O O Si O Si Si O Si Si O O O O O O O O O O O Si O O Si Si O O Hf Hf O O O Hf Hf O O O O Hf Hf O Hf O Hf Hf O O O O O O O Hf Hf O O O O O O O O O Hf Hf O O O Hf Hf O O Hf O Hf O O O O Hf O Hf Hf O Hf Hf O O O O O Hf O Hf O O O P O O P O B O O P O O O P O O B O B O O O O B O", "tags": "000011001110110101010000001100001000010110110011101011110100011001001010111221221112122122212111212211112111122112121222212221112221122212121221111111111111111111111111", "positions_angstrom": [[2.664, 7.051, 7.226], [5.564, 3.476, 7.698], [6.219, 0.589, 6.728], [2.446, 10.055, 8.638], [4.368, 4.032, 11.519], [5.756, 8.111, 11.536], [6.163, 3.412, 6.197], [1.375, 8.033, 5.194], [8.101, 9.925, 14.438], [6.797, 6.509, 9.83], [0.17, 10.133, 9.901], [8.824, 4.387, 7.015], [5.064, 5.51, 11.659], [5.756, 1.43, 11.892], [7.292, 1.156, 7.84], [0.852, 5.487, 10.581], [5.41, 6.345, 5.704], [4.193, 7.008, 9.621], [6.736, 7.254, 5.394], [7.956, 9.955, 9.954], [0.376, 8.959, 7.445], [8.032, 5.595, 7.695], [9.531, 3.603, 8.256], [0.558, 3.048, 8.278], [3.46, 4.846, 8.276], [6.916, 9.828, 5.993], [5.056, 2.815, 12.378], [6.188, 1.417, 10.32], [0.179, 8.973, 5.847], [4.008, 6.889, 5.01], [3.392, 2.081, 8.298], [5.607, 4.732, 5.38], [1.248, 4.01, 11.107], [7.649, 8.38, 6.185], [3.836, 6.4, 8.153], [9.908, 4.815, 5.875], [5.872, 1.86, 5.731], [9.328, 0.137, 10.587], [5.21, 6.528, 7.302], [1.311, 7.866, 9.654], [8.466, 0.689, 13.393], [7.77, 8.082, 7.796], [5.438, 6.766, 10.665], [9.393, 6.886, 9.441], [9.162, 8.438, 5.548], [3.307, 0.58, 7.676], [7.958, 6.797, 8.746], [9.378, 0.075, 12.206], [9.199, 1.817, 14.231], [0.934, 4.253, 5.769], [2.77, 4.083, 11.698], [4.21, 3.451, 8.562], [7.471, 0.967, 9.443], [4.807, 0.113, 12.106], [1.068, 9.261, 8.872], [4.969, 9.07, 12.555], [0.987, 2.714, 5.148], [4.708, 3.529, 10.051], [1.383, 4.032, 7.299], [1.86, 5.415, 5.136], [4.829, 0.07, 7.424], [1.158, 3.046, 9.78], [8.859, 1.632, 10.047], [2.594, 0.757, 6.22], [7.766, 3.491, 6.216], [7.05, 1.202, 12.835], [0.278, 0.039, 5.34], [2.464, 6.873, 5.606], [1.548, 7.312, 13.157], [0.528, 1.597, 7.529], [0.195, 6.925, 10.362], [1.073, 1.298, 5.999], [0.507, 4.996, 14.806], [1.904, 8.676, 18.813], [3.902, 4.713, 19.609], [2.182, 8.127, 23.343], [0.711, 8.13, 21.949], [9.851, 6.936, 13.992], [8.682, 8.139, 21.742], [2.184, 1.126, 23.342], [8.536, 8.174, 19.566], [9.92, -0.525, 20.078], [9.78, 2.792, 19.95], [1.036, 9.879, 23.763], [6.934, 2.218, 18.992], [2.183, 4.624, 23.34], [10.099, 2.877, 22.227], [1.826, 1.004, 18.997], [7.436, 4.629, 23.327], [3.481, 6.376, 23.712], [4.846, 6.378, 22.237], [3.62, 1.091, 19.626], [3.48, 9.877, 23.718], [7.39, 9.803, 19.465], [9.909, 8.352, 18.024], [1.857, 1.922, 14.132], [8.682, 1.128, 21.745], [4.639, 0.778, 17.815], [0.714, 4.626, 21.944], [4.844, 9.878, 22.239], [1.927, 4.522, 16.546], [9.085, 5.877, 15.902], [4.402, 9.82, 20.099], [7.482, 6.884, 18.486], [3.428, 8.132, 21.756], [0.285, 3.524, 12.289], [2.873, 3.931, 18.13], [4.879, 6.425, 20.118], [4.285, 1.113, 15.353], [5.958, 8.129, 21.943], [4.847, 2.877, 22.236], [0.292, 2.978, 14.205], [0.64, 2.949, 16.385], [5.96, 1.126, 21.95], [2.425, 6.246, 19.599], [10.101, 6.378, 22.225], [3.64, 7.978, 19.625], [8.733, 6.381, 23.695], [6.29, 9.876, 23.761], [7.435, 8.129, 23.328], [8.686, 4.63, 21.742], [7.358, 6.192, 16.706], [1.036, 2.878, 23.763], [8.731, 9.881, 23.705], [3.432, 1.125, 21.756], [3.191, 8.953, 15.843], [0.539, -0.327, 18.213], [0.363, 5.022, 17.896], [7.438, 1.127, 23.332], [10.098, 9.881, 22.23], [3.48, 2.873, 23.712], [2.334, 0.227, 15.019], [9.903, 3.2, 18.054], [5.96, 4.629, 21.942], [6.291, 2.881, 23.758], [1.038, 6.375, 23.758], [2.121, 6.732, 16.68], [8.731, 2.88, 23.698], [0.758, 6.87, 18.641], [3.432, 4.624, 21.756], [8.438, 0.924, 19.716], [0.714, 1.129, 21.947], [6.292, 6.38, 23.756], [9.989, 6.689, 20.097], [5.256, 1.063, 16.487], [5.666, 4.332, 18.267], [4.276, 7.592, 17.654], [6.628, 3.233, 17.925], [6.114, 2.388, 16.615], [2.289, 8.453, 13.143], [5.762, 9.162, 14.019], [6.348, -0.06, 16.138], [3.421, 7.568, 16.381], [5.935, 5.287, 15.649], [4.448, 2.833, 20.147], [3.626, 4.533, 15.453], [6.836, 9.349, 15.091], [10.161, 7.543, 11.763], [4.213, 6.814, 15.283], [10.009, 5.945, 14.914], [7.957, 3.895, 17.436], [0.194, 7.278, 12.986], [3.601, 8.312, 12.793], [9.485, 1.149, 17.97], [7.113, 8.087, 15.829], [0.979, -0.01, 16.323], [4.611, 5.443, 15.446], [1.779, 9.654, 13.475]]}, "run_times": ["melt and quench of 2 cells with the learned potential PET-MAD, 64 runs (168 atoms): 2,124 to 6,098 s each on 4 vCPUs (AMD EPYC, Intel Xeon).", "r²SCAN relaxation, 128 runs (168 atoms): 118 to 1,279 s each on 16 vCPUs (AMD EPYC, Intel Xeon).", "HSE06 single point, 4 runs (168 atoms): 417 to 1,063 s each on 16 vCPUs (AMD EPYC, Intel Xeon)."]}